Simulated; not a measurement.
{"formula": "YbB12", "space_group": "Fm-3m", "property": "plasma frequency and Fermi velocity", "method": {"name": "r²SCAN", "program": "The DFT code and BoltzTraP2 26.3.1", "known_error": "In our tests on 28 metals, its plasma frequencies missed the measured ones by 13% in the median and were mostly too high, most of all in the magnets Fe and FeSn, at 1.7 and 2.6 times the measured."}, "notes": ["BoltzTraP2 interpolated the bands from 16243 irreducible k-points. The sums over the Fermi surface are at 300 K, without spin–orbit coupling, averaged over magnetic domains. The plasma frequency is Drude's, unscreened. All electrons are taken to have one mean free path λ, which isn't calculated. Correlations that make electrons heavier are left out.", "These are the figures of the magnetic order that is given, and can change much with that order.", "The remaining notes are on the crystal's structure and ground state.", "r²SCAN binds trivalent Yb too weakly, by about 0.6 eV for each Yb atom beyond its usual error, and divalent YbCl₂ by 0.4, in our tests against measurement. It also puts Yb's filled 4f levels too high, which narrows the gap of a compound of divalent Yb or closes it."], "caution": "Some of these results are doubtful; see the notes after them.", "values": {"plasma_frequency_eV": 1.46, "rms_fermi_velocity_1e5_m_per_s": 1.51, "resistivity_times_mean_free_path_1e-16_ohm_m2": 50.0}, "structure": {"cell": {"a": 7.464}, "sites": [["Yb", "4a", 0, 0, 0], ["B", "48i", 0.5, 0.1688, 0.1688]], "relaxed_in": "r²SCAN", "starting_structure": "a measured one from the Crystallography Open Database"}, "measured": ["The measured band gap is 0.015 eV, an indirect gap, at 8 K, from the onset of optical conductivity, on a single crystal, taken here to be of the form with space group Fm-3m (Okamura et al., arXiv:cond-mat/0503738, 2005).", "A measured gap includes the effects of vibrations and of spin–orbit coupling, which usually narrow it, and an optical one is lower again by the exciton's binding. Where the gap is indirect, a value that isn't said to be direct or indirect may be the lowest direct gap."], "ground_state": {"method": "r²SCAN", "program": "dft", "energy_above_hull_meV_per_atom": 33, "magnetic_order": "antiferromagnetic"}, "notes_on_the_results": {"notes": ["A gap has been measured in this crystal, though the bands that are used here have none. So it may really be no metal, and the results hold only for the calculated state.", "On their own k-mesh, these sums have 0.29 states per eV and atom at the Fermi level.", "The remaining notes are on the crystal's structure and ground state.", "DFT often gives a metal weak moments that the real one lacks, so this one's may not be real.", "Spin–orbit coupling takes the ground state's largest spin moment from 0.26 to 0.14 μB."]}, "run_times": {"this_property": ["r²SCAN single point with band energies, 52 runs (26 atoms, 512 k-points, spin-polarised): from 39 s (bands at 48 k-points) to 2.2 min (bands at 601 k-points) on 16 vCPUs (AMD EPYC), summing to 66 min.", "BoltzTraP2, band interpolation and Boltzmann transport, 5 runs (26 atoms, 20 bands): from 17 s (48 irreducible k-points) to 40 s (1,943 irreducible k-points) on 4 vCPUs (Intel Xeon), summing to 2.1 min.", "BoltzTraP2, band interpolation and Boltzmann transport, 2 runs (26 atoms, 20 bands): 2.6 min (5,538 irreducible k-points) and 27 min (16,243 irreducible k-points) on 32 vCPUs (AMD EPYC).", "Together these used 34 vCPU-hours."]}}